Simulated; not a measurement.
{"material": "amorphous SiO₂/largely crystalline HfO₂ with an oxide layer of 75% Na and 25% Ti", "family": "dipole layers between amorphous silica and largely crystalline hafnia", "design": {"dopant": "Ti", "codopant": "Na", "share": 75}, "added_cations_1e14_per_cm2": {"Na": 5.44, "Ti": 1.81}, "method": "Learned potentials made this structure. NEP89 quenched the two films, and PET-MAD relaxed them, and then, with every mass set to 25 u, melted the middle of the stack at 5000 K, held it at 3200 K for 4.5 ps, cooled it to 1400 K in 9 ps and then to 100 K, and relaxed it. r²SCAN at 500 eV (PAW, Γ point, dipole correction) then relaxed it for up to 12 steps, towards 0.12 eV/Å. Atoms tagged 0 stayed where the potentials put them, and those tagged 2 moved as one body. The undoped stacks' and crystalline oxides' values were calculated beforehand in the DFT code, with the same PAW files. A threshold shift is the vacuum step of a blank, which is the same stack with a layer of HfO₂, less this stack's.", "check_against_measurements": "This method missed its check: for six elements, differences between mean shifts were 0.32 V off, where 0.25 was allowed and predicting no change gives 0.44. That supports a large change's direction, and not its size. The other quantities are unchecked. No measured shift was compared for Na. Measured with Ti alone, in other stacks: about +0.25 V for 1 nm of its oxide (Maeng et al., Applied Physics Letters 96, 082905, 2010).", "limits": "There is no silicon channel, gate metal or fixed charge, and the layer was put at the interface by hand. The potentials have no explicit long-range electrostatics. PET-MAD's energies favour large dipoles more than r²SCAN's do, so it probably exaggerates differences between layers. The slab's free faces can set its gap. The melt's height is fixed by an assumed volume for each oxide, which the added thickness mostly repeats.", "note": "This is one small glass. Its step scatters from glass to glass by 0.6 to 1.2 V, depending on the layer, so only the mean of many is a prediction. A state's shares are as the DFT code divides it among the atoms, and another division would give other shares.", "zero_of_the_shifts": "The blank only adds HfO₂ to HfO₂, which should shift nothing, yet its vacuum step lies 0.26 ± 0.05 V from that of the stack with no layer, for an unknown cause. So the zero of these shifts is unsure by about that much, and those from the blank were mostly more negative than the measured ones.", "threshold_shift_of_all_cells_V": {"mean": -1.309, "standard_error": 0.075, "cells": 128, "mean_from_the_stack_with_no_layer": -1.045}, "r2SCAN": {"vacuum_step_hafnia_less_silica_eV": -0.285, "slab_gap_eV": 4.439, "highest_filled_state_shares": {"O": 0.95, "Si": 0.0, "Hf": 0.04, "Na": 0.0, "Ti": 0.0}, "lowest_empty_state_shares": {"O": 0.6, "Si": 0.19, "Hf": 0.03, "Na": 0.07, "Ti": 0.11}, "threshold_shift_V": -0.511, "largest_force_left_eV_per_angstrom": 0.222, "dopants": {"Na": {"effective_coordination_number": 4.09, "oxygen_bond_angstrom": 2.336, "share_of_its_oxygens_on_Si": 0.33, "share_of_its_oxygens_on_Hf": 0.67}, "Ti": {"effective_coordination_number": 3.8, "oxygen_bond_angstrom": 1.8, "share_of_its_oxygens_on_Si": 0.25, "share_of_its_oxygens_on_Hf": 0.62}}, "Si_O_Si_bridges": 45, "oxygens_on_one_Si": 6, "O_O_bonds": 0}, "structure_from_the_learned_potentials": {"cell_angstrom": [10.5, 10.5, 28.0], "elements": "O Si O O Si O O O Si O O O Si Si O O Si O O Si Si Si O O O O O O O Si Si O O Si O Si Si O Si O O O O O O O Si O O Si O Si O Si O Si O O O Si O O O Si O O Si Si O O O O O O Hf O O Hf O Hf O Hf O O Hf O O O O O O Hf O O Hf Hf O O Hf O Hf O O O O O O Hf Hf Hf O Hf O Hf Hf O Hf O O O O Hf O O O Hf Hf O O Hf O O O Hf O O Hf O O O Hf O O O Na O Na Ti Na O O Ti Na Na O O O O Na", "tags": "111010011110011110000000011011011100110100001000111110100110100100001011222122221211212122112121111122112111112221121122112212211222121112221221111111111111111", "positions_angstrom": [[9.252, 0.519, 12.984], [9.417, 9.658, 12.073], [5.944, 6.137, 9.025], [5.727, 4.44, 7.201], [4.013, 8.31, 11.509], [9.86, 3.636, 5.801], [4.069, 10.345, 7.54], [7.496, 7.804, 10.277], [9.089, 1.468, 14.359], [6.824, 3.841, 9.562], [5.462, 8.081, 12.317], [3.89, 1.062, 5.197], [5.192, 7.603, 5.985], [6.152, 1.041, 10.697], [0.987, 4.569, 9.614], [3.203, 5.793, 9.085], [1.571, 6.004, 9.168], [2.062, 2.992, 5.55], [9.553, 6.292, 5.959], [6.739, 4.906, 8.358], [4.602, 10.347, 5.994], [10.162, 10.208, 6.427], [0.714, 2.523, 7.737], [4.682, 3.587, 5.113], [3.867, 2.398, 7.456], [6.202, 5.447, 12.284], [0.399, 8.996, 12.152], [0.279, 1.008, 5.63], [8.803, 2.181, 8.8], [8.487, 8.675, 9.29], [3.622, 2.554, 5.836], [1.14, 7.146, 10.254], [4.905, 1.624, 11.568], [6.872, 8.562, 11.583], [6.201, 0.14, 6.162], [4.479, 6.776, 8.829], [1.1, 7.508, 11.88], [0.434, 1.998, 10.209], [4.22, 1.172, 8.482], [3.16, 1.15, 9.722], [7.399, 4.626, 5.225], [4.439, 8.884, 5.287], [8.222, 4.952, 7.672], [5.248, 6.187, 5.19], [5.702, 1.244, 9.139], [1.017, 6.368, 7.666], [5.783, 4.693, 5.608], [9.318, 7.638, 8.295], [0.432, 6.49, 12.854], [0.293, 3.582, 10.68], [3.629, 9.857, 11.6], [3.425, 0.921, 11.331], [1.831, 3.442, 14.899], [8.778, 4.847, 6.125], [6.426, 10.02, 11.035], [7.301, 9.563, 6.665], [8.658, 9.953, 5.886], [5.091, 4.966, 17.068], [2.76, 7.577, 12.231], [10.303, 7.266, 7.05], [7.452, 1.911, 11.062], [10.142, 0.188, 7.981], [4.367, 7.405, 7.356], [8.099, 2.96, 10.024], [7.586, 9.566, 8.267], [0.325, 8.695, 6.397], [10.347, 1.604, 8.748], [0.586, 2.57, 6.122], [9.184, 3.913, 10.743], [6.732, 8.081, 6.262], [9.205, 9.69, 10.401], [4.309, 7.919, 9.974], [8.893, 9.281, 20.873], [5.393, 6.558, 21.072], [1.894, 8.033, 22.458], [4.224, 6.168, 14.929], [3.635, 1.637, 22.881], [0.14, 0.196, 21.351], [5.386, 4.029, 20.875], [0.14, 5.445, 21.358], [4.005, 2.196, 16.067], [5.395, 8.032, 22.462], [9.127, 2.065, 18.035], [2.442, 4.885, 16.983], [7.141, 0.194, 21.359], [8.129, 8.732, 12.605], [7.139, 1.634, 22.887], [7.165, 0.07, 19.224], [0.143, 9.328, 22.825], [1.891, 6.558, 21.07], [6.78, 2.908, 17.552], [5.412, 3.976, 18.724], [1.89, 1.308, 21.066], [8.899, 3.081, 14.073], [8.887, 2.781, 22.462], [1.812, 8.835, 18.655], [3.66, 10.41, 19.235], [10.339, 1.147, 15.32], [7.603, 3.743, 15.513], [3.642, 7.897, 19.046], [1.888, 2.78, 22.459], [7.146, 9.328, 22.835], [0.008, 7.826, 18.686], [1.523, 2.238, 17.842], [3.643, 6.888, 22.881], [7.192, 8.007, 18.737], [0.157, 10.386, 19.187], [3.429, 1.138, 17.598], [0.127, 0.857, 17.282], [3.737, 6.596, 17.451], [0.14, 1.633, 22.883], [3.641, 5.445, 21.356], [8.892, 6.559, 21.071], [3.753, 4.042, 15.458], [2.064, 3.941, 18.72], [8.89, 1.311, 21.069], [8.831, 3.935, 18.67], [8.873, 10.07, 17.158], [3.645, 9.33, 22.833], [0.144, 6.886, 22.886], [7.72, 1.375, 15.348], [8.906, 8.964, 18.859], [5.398, 9.279, 20.876], [5.391, 1.307, 21.073], [7.15, 4.987, 19.246], [8.894, 8.032, 22.459], [7.14, 5.444, 21.36], [3.83, 2.698, 18.849], [3.683, 5.257, 19.232], [3.64, 0.194, 21.356], [7.131, 4.076, 22.836], [1.897, 9.279, 20.872], [3.646, 4.079, 13.241], [5.387, 2.782, 22.461], [7.438, 5.647, 14.781], [1.917, 10.271, 17.162], [5.395, 9.061, 18.697], [8.882, 4.031, 20.878], [7.145, 6.884, 22.887], [1.888, 4.029, 20.876], [7.294, 0.932, 17.362], [0.133, 4.076, 22.832], [3.636, 4.079, 22.833], [8.772, 4.749, 16.887], [0.246, 6.163, 17.143], [2.077, 7.578, 17.005], [2.037, 6.507, 14.406], [5.794, 5.505, 13.931], [9.104, 5.176, 12.899], [5.183, 7.916, 17.016], [0.81, 3.844, 12.143], [2.13, 3.162, 13.211], [7.031, 6.51, 17.049], [4.809, 8.687, 15.008], [2.395, 1.51, 12.366], [5.761, 3.763, 14.696], [0.168, 4.75, 19.075], [5.402, 0.134, 17.267], [4.966, 3.983, 11.298]]}, "structure_after_r2SCAN": {"cell_angstrom": [10.5, 10.5, 28.0], "elements": "O Si O O Si O O O Si O O O Si Si O O Si O O Si Si Si O O O O O O O Si Si O O Si O Si Si O Si O O O O O O O Si O O Si O Si O Si O Si O O O Si O O O Si O O Si Si O O O O O O Hf O O Hf O Hf O Hf O O Hf O O O O O O Hf O O Hf Hf O O Hf O Hf O O O O O O Hf Hf Hf O Hf O Hf Hf O Hf O O O O Hf O O O Hf Hf O O Hf O O O Hf O O Hf O O O Hf O O O Na O Na Ti Na O O Ti Na Na O O O O Na", "tags": "111010011110011110000000011011011100110100001000111110100110100100001011222122221211212122112121111122112111112221121122112212211222121112221221111111111111111", "positions_angstrom": [[9.693, 0.292, 12.811], [9.63, 9.414, 11.989], [5.946, 6.134, 9.015], [5.727, 4.44, 7.201], [4.143, 8.267, 11.504], [9.86, 3.636, 5.801], [4.069, 10.345, 7.54], [7.532, 7.768, 10.233], [9.766, 1.023, 14.28], [6.869, 3.859, 9.57], [5.589, 8.07, 12.28], [3.89, 1.062, 5.197], [5.192, 7.603, 5.985], [6.193, 1.008, 10.684], [1.025, 4.431, 9.482], [3.227, 5.764, 9.032], [1.596, 5.896, 9.146], [2.062, 2.992, 5.55], [9.553, 6.292, 5.959], [6.739, 4.906, 8.358], [4.602, 10.347, 5.994], [10.162, 10.208, 6.427], [0.714, 2.523, 7.737], [4.682, 3.587, 5.113], [3.867, 2.398, 7.456], [6.61, 5.487, 12.377], [0.516, 8.625, 12.14], [0.279, 1.008, 5.63], [8.808, 2.18, 8.807], [8.504, 8.656, 9.265], [3.622, 2.554, 5.836], [1.202, 6.85, 10.398], [4.929, 1.512, 11.568], [6.978, 8.528, 11.552], [6.201, 0.14, 6.162], [4.479, 6.776, 8.829], [1.341, 7.211, 12.02], [0.454, 1.931, 10.203], [4.22, 1.172, 8.482], [3.167, 1.102, 9.71], [7.399, 4.626, 5.225], [4.439, 8.884, 5.287], [8.222, 4.952, 7.672], [5.248, 6.187, 5.19], [5.712, 1.23, 9.132], [1.017, 6.368, 7.666], [5.783, 4.693, 5.608], [9.318, 7.638, 8.295], [0.936, 6.269, 13.192], [0.369, 3.524, 10.642], [3.654, 9.773, 11.578], [3.454, 0.829, 11.304], [2.284, 2.912, 14.877], [8.778, 4.847, 6.125], [6.576, 10.006, 11.009], [7.301, 9.563, 6.665], [8.658, 9.953, 5.886], [6.355, 4.253, 16.812], [2.997, 7.404, 12.221], [10.303, 7.266, 7.05], [7.45, 1.939, 11.071], [10.142, 0.188, 7.981], [4.367, 7.405, 7.356], [8.139, 2.973, 10.046], [7.586, 9.566, 8.267], [0.325, 8.695, 6.397], [10.347, 1.604, 8.748], [0.586, 2.57, 6.122], [9.265, 3.879, 10.758], [6.732, 8.081, 6.262], [9.359, 9.549, 10.354], [4.365, 7.924, 9.947], [9.97, 8.421, 20.639], [6.471, 5.698, 20.838], [2.972, 7.172, 22.224], [4.843, 5.438, 14.942], [4.713, 0.776, 22.648], [1.217, -0.664, 21.118], [6.464, 3.169, 20.642], [1.218, 4.585, 21.125], [4.764, 1.429, 15.661], [6.473, 7.171, 22.229], [10.15, 1.271, 17.852], [3.516, 4.067, 16.822], [8.219, -0.666, 21.125], [8.246, 8.65, 12.574], [8.216, 0.774, 22.653], [8.191, -0.733, 19.01], [1.221, 8.467, 22.591], [2.969, 5.698, 20.836], [7.749, 2.115, 17.422], [6.444, 3.263, 18.526], [2.967, 0.448, 20.832], [9.566, 2.633, 14.106], [9.965, 1.921, 22.229], [2.878, 8.049, 18.392], [4.674, 9.602, 18.956], [11.061, 0.559, 15.12], [8.143, 3.152, 15.493], [4.733, 7.101, 18.743], [2.965, 1.92, 22.225], [8.224, 8.468, 22.601], [1.063, 7.018, 18.418], [2.55, 1.423, 17.632], [4.72, 6.028, 22.648], [8.238, 7.249, 18.542], [1.212, 9.574, 18.919], [4.466, 0.353, 17.3], [1.138, 0.089, 17.011], [4.819, 5.82, 17.107], [1.217, 0.773, 22.649], [4.718, 4.585, 21.123], [9.97, 5.698, 20.837], [4.346, 3.274, 15.1], [3.13, 3.101, 18.521], [9.968, 0.451, 20.836], [9.891, 3.164, 18.441], [9.891, 9.306, 16.916], [4.723, 8.47, 22.6], [1.222, 6.025, 22.652], [8.412, 0.745, 15.202], [9.986, 8.162, 18.617], [6.476, 8.418, 20.643], [6.469, 0.447, 20.839], [8.22, 4.199, 19.05], [9.972, 7.172, 22.226], [8.218, 4.583, 21.126], [4.916, 1.9, 18.523], [4.756, 4.454, 18.987], [4.718, -0.666, 21.122], [8.208, 3.216, 22.603], [2.975, 8.419, 20.638], [3.872, 3.62, 13.059], [6.465, 1.922, 22.228], [8.167, 5.084, 14.785], [2.924, 9.49, 16.861], [6.436, 8.27, 18.438], [9.959, 3.17, 20.645], [8.222, 6.024, 22.654], [2.965, 3.169, 20.642], [8.355, 0.183, 17.224], [1.21, 3.216, 22.599], [4.714, 3.219, 22.6], [9.644, 3.981, 16.689], [1.304, 5.285, 16.823], [3.11, 6.794, 16.77], [2.907, 6.641, 14.459], [6.494, 5.12, 14.033], [9.699, 4.876, 13.147], [6.262, 7.188, 16.687], [0.977, 3.839, 12.054], [2.225, 2.984, 13.148], [8.162, 5.816, 16.93], [6.565, 8.813, 15.018], [2.342, 1.364, 12.279], [6.4, 3.258, 14.299], [1.234, 3.931, 18.823], [6.435, -0.615, 16.999], [5.36, 3.933, 11.444]]}, "run_times": ["melt and quench of 2 cells with the learned potential PET-MAD, 64 runs (159 atoms): 2,550 to 6,234 s each on 4 vCPUs (AMD EPYC, Intel Xeon).", "r²SCAN relaxation, 128 runs (159 atoms): 99 to 938 s each on 16 vCPUs (AMD EPYC, Intel Xeon).", "HSE06 single point, 4 runs (159 atoms): 542 to 815 s each on 16 vCPUs (AMD EPYC, Intel Xeon)."]}